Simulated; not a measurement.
{"step": "NiF2* → NiF* + F*", "face": "NiSi(010)", "about": "Part of a network of reactions for the thermal atomic layer deposition of NiSi on itself. The slab was cut from the crystal at rev-vdW-DF2's lattice (a = 5.156, b = 3.364, c = 5.600 Å), and is 6.7 Å thick, with its lowest 40% of atoms held and Ni and Si outermost. In rev-vdW-DF2 its surface energy is 16% above that of the lowest face that was tried, (111), at chemical potentials midway between those of the film's equilibria with its two neighbouring solids. In rev-vdW-DF2's tests of this slab with Cl, CO and an adatom, a finer k-mesh than the energies' moved an energy of adsorption by up to 0.01 eV (0.9%), a wider cell (where the site was the same) by 0.05 eV (3.9%), and more held layers by 0.03 eV (2.3%), where the percentages are of those energies' mean size. Large adsorbates in the wide cell also shift the top atoms sideways, by up to 0.5 Å, which those tests don't cover. ", "method": "Plane-wave PAW DFT in our DFT code. rev-vdW-DF2 made the structures and vibrations, from starts that learned potentials proposed, and r²SCAN+rVV10, optB88-vdW and RPBE are single points on those structures. optB88-vdW is close kin to rev-vdW-DF2, so their agreement shows little, and RPBE has no dispersion, so it binds large fragments too weakly. A star marks what is adsorbed. Each fragment is alone in its cell on a clean face, where a film that grows is crowded and rough. Energies are electronic, with no zero-point energy unless they say so. The slab is Ni40Si40, with its lowest 32 atoms held, in a cell of 1.16 nm² by 22.5 Å, with a dipole correction. Its k-mesh is 2×2 shifted for structures and 3×3 shifted for energies, which are extrapolated from a Gaussian smearing of 0.2 eV. Each energy had a search for lower electronic states. rev-vdW-DF2's also tested for a magnet, and the other methods have spin only where it found one. Wavenumbers are with the slab held still, so by the reduced mass the stretch of a bond to one of its atoms is too low, by up to about half where that atom is much the lighter. Reactants and products are each at their lowest found, and apart, from runs that aren't among those timed here. Atoms count as bonded within 1.22 times the sum of their covalent radii plus 0.1 Å, and hollows of different stacking aren't told apart.", "search": "The learned potential PET-MAD began 18 scans and 40 guesses with the bonds half made, and refined the lowest, which it also tried at 24 other places. Another learned potential climbed from 32 copies of the lowest tops. DFT tried 2 of the lowest paths, and a lower one may exist. Moves between sites and conformers are taken to be faster than the step. One calculator jumped between all these structures, which is the likely cause of any warning on its trajectory's energy.", "known_errors": ["Against 15 barriers of small molecules on Ru, Rh, Ir and NiAl, derived from measurements (three are those of functionals that match molecular beams, one of them RPBE), the mean absolute error was 0.41 eV (46% of the mean size) in rev-vdW-DF2, 0.50 (55%) in r²SCAN+rVV10, 0.35 (39%) in optB88-vdW and 0.16 (18%) in RPBE. On average rev-vdW-DF2 put the 7 from the gas 0.56 eV (77%) too low, the 5 splittings on the surface 0.29 eV (31%) too low and the 3 recombinations 0.28 eV (22%) too high. In rev-vdW-DF2, 29 differences between them of over 0.2 eV (0.87 on average) were 58% off, and 86% had the right sign. So rev-vdW-DF2 missed our pass mark (0.2 eV and 25%, with differences under 50% off and 85% right in sign). RPBE met it. Trends between faces are barely tested. No measured case had a halogen, a precursor or a large ligand, or was on Mo or a silicide.", "In all 26 whole reactions that were checked against tabulated enthalpies (of metal halides, carbonyls and RuO₄), all four methods put the way from the gaseous precursor to the film too far uphill, by a mean 1.6 to 1.9 eV a molecule (47% to 57% of the mean size). Their spread doesn't show this error, and how it's shared among the steps is unknown.", "A random 162 steps were searched again on PET-MAD alone, about three times as hard and from another seed. In rev-vdW-DF2 its top was over 0.1 eV lower (about 14% of a typical barrier) in 24, and that much higher in 11. Only 10 of the lower ones were converged saddles that lead to the products, and those were at most 0.5 eV lower.", "As a test of the program alone, VASP made r²SCAN+rVV10 single points on the same structures for 1099 steps of smaller fragments without spin. Its barriers differed from our DFT code's by a mean 0.004 eV (0.6% of their mean size), and by at most 0.03."], "outcome": "The top is a saddle that was converged on DFT's forces, with a negative curvature along its mode. DFT relaxations from its two sides gave the structures before and after it. Those could stop at 0.05 eV/Å, so either may be a shelf and no true minimum.", "top_above_the_reactants_eV": {"rev-vdW-DF2": 0.08, "r²SCAN+rVV10": 0.1, "optB88-vdW": 0.1, "RPBE": 0.08, "range": "0.02 eV, of values near zero (0.02 eV without RPBE)"}, "reaction_energy_eV": {"rev-vdW-DF2": -1.56, "r²SCAN+rVV10": -1.71, "optB88-vdW": -1.49, "RPBE": -1.53, "range": "0.22 eV, 14% of their mean size (0.22 eV without RPBE)", "signs": "agree"}, "rates": {"about": "By transition-state theory, at kT/h over the highest in free energy of the top and the two sides, with no tunnelling, diffusion or count of equivalent paths. Where two fragments meet, a constant is per site, and is to be multiplied by both coverages. The adsorbate's atoms vibrate harmonically on a rigid slab, with imaginary modes and those under 50 cm⁻¹ raised to that, which understates the entropy of what is loosely bound.", "°C": [200, 300, 400], "forward": {"rev-vdW-DF2_zero_point_change_to_the_top_eV": -0.01, "rev-vdW-DF2_prefactor_over_the_top_at_300_°C_per_s": "4.0e+12", "log10_rate_constant_per_s": {"rev-vdW-DF2": [11.9, 12.0, 12.1], "r²SCAN+rVV10": [11.6, 11.8, 12.0], "optB88-vdW": [11.6, 11.8, 11.9], "RPBE": [11.9, 12.0, 12.1], "range": [0.3, 0.2, 0.2], "range_without_RPBE": [0.3, 0.2, 0.2]}}, "backward": {"rev-vdW-DF2_zero_point_change_to_the_top_eV": -0.02, "rev-vdW-DF2_prefactor_over_the_top_at_300_°C_per_s": "7.1e+12", "log10_rate_constant_per_s": {"rev-vdW-DF2": [-4.4, -1.3, 0.8], "r²SCAN+rVV10": [-6.3, -2.9, -0.5], "optB88-vdW": [-3.9, -0.9, 1.1], "RPBE": [-4.1, -1.1, 1.0], "range": [2.4, 2.0, 1.6], "range_without_RPBE": [2.4, 2.0, 1.6]}}}, "in_rev-vdW-DF2": {"apart": {"NiF2*": "Ni to 2 Ni and 1 Si; F to 1 Ni; F to 1 Si", "NiF*": "Ni to 4 Ni and 3 Si; F to 1 Ni", "F*": "F to 1 Si"}, "along_the_path": {"before": {"eV_against_the_top_on_the_structures_mesh": -0.08, "parting_Ni1–F2_Å": 1.96, "bonded": "Ni to 2 Ni and 1 Si; F to 1 Si; F to 1 Ni"}, "top": {"eV_against_the_top_on_the_structures_mesh": 0.0, "parting_Ni1–F2_Å": 2.09, "bonded": "Ni to 2 Ni and 1 Si; F to 1 Si; F to 1 Ni"}, "after": {"eV_against_the_top_on_the_structures_mesh": -0.97, "parting_Ni1–F2_Å": 2.97, "bonded": "Ni to 4 Ni and 3 Si; F to 1 Si; F to 1 Ni"}}, "at_the_top": {"bonds_to_the_slab_Å": {"Ni1–Si(s)": [2.2], "Ni1–Ni(s)": [2.44, 2.53], "F2–Si(s)": [1.7], "F3–Ni(s)": [2.16]}, "own_bonds_Å": {"Ni1–F2": 2.09, "Ni1–F3": 1.84}, "bader_charge_e": -1.15, "bader_charges_e": {"Ni1": 0.36, "F2": -0.86, "F3": -0.65}, "work_function_eV": {"clean": 5.01, "with_it": 5.34}, "d_band_centre_of_the_bonded_atoms_when_clean_eV": -1.77, "largest_move_of_a_slab_atom_Å": 0.16, "wavenumbers_cm-1": "66i 97 129 138 155 171 239 468 495", "structure_Å": "Ni1 0.00 0.00 1.24; F2 1.79 -1.04 1.56; F3 -1.57 0.41 2.11; Si(s) 0.32 1.84 0.07; Ni(s) -1.94 0.87 0.03; Ni(s) -1.23 -1.75 -0.11; Si(s) 2.45 -0.87 0.00"}}, "run_times": ["a search for a fragment's poses with the learned potential PET-MAD (83 atoms): 694 s on 16 vCPUs (AMD EPYC).", "a search for a step's saddles with the learned potential PET-MAD (83 atoms): 931 s on 16 vCPUs (Intel Xeon).", "rev-vdW-DF2 search for a saddle and its ends in our DFT code, with the learned potential PET-MAD choosing the steps (83 atoms): 2,439 s on 16 vCPUs (AMD EPYC).", "rev-vdW-DF2 relaxation of a slab in our DFT code (80 atoms): 40 s on 16 vCPUs (Intel Xeon).", "rev-vdW-DF2 single point on a slab in our DFT code, with a search for lower electronic states, 3 runs (80 to 83 atoms): 25 to 819 s each on 16 vCPUs (AMD EPYC, Intel Xeon).", "r²SCAN+rVV10 single point on a slab in our DFT code, with a search for lower electronic states, 2 runs (80 to 83 atoms): 125 to 243 s each on 16 vCPUs (AMD EPYC, Intel Xeon).", "optB88-vdW single point on a slab in our DFT code, with a search for lower electronic states, 2 runs (80 to 83 atoms): 48 to 109 s each on 16 vCPUs (Intel Xeon).", "RPBE single point on a slab in our DFT code, with a search for lower electronic states, 2 runs (80 to 83 atoms): 28 to 78 s each on 16 vCPUs (AMD EPYC, Intel Xeon).", "searches for saddles and their ends with a learned potential, and not DFT (83 atoms): 29 s on one shared H100.", "rev-vdW-DF2 force constants of an adsorbate by finite differences in our DFT code (83 atoms): 221 s on 16 vCPUs (AMD EPYC)."]}